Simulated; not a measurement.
{"formula": "CsNiF3", "space_group": "R-3m", "property": "infrared spectrum", "method": {"name": "r²SCAN+U (U = 2.4 eV on Ni), from the harmonic vibrations at Γ and the Born charges, with those charges from Berry phases, and with the electronic permittivity in HSE06", "program": "dft", "known_error": "In our tests of r²SCAN on 200 measured infrared and Raman lines of 41 crystals, half of the frequencies were within 1.6% and nine in ten within 7%, soft ones worst, but no intensity was compared with a measurement; none of those tests was on a magnet."}, "notes": ["In our tests HSE06's electronic permittivity was 5% below the measured one in MnO, and 7 to 25% below PBEsol+U's in four oxides.", "By symmetry, the optical modes are 4A1g + 5Eg, seen in Raman spectra alone; 7A2u + 9Eu, seen in infrared spectra alone; and 2A1u + A2g, seen in neither.", "Only a few kinds of bond are examined in naming a mode's motion, so it may also stretch others.", "The lines are at their harmonic, transverse frequencies. Stability away from Γ wasn't calculated. Intensities are areas, averaged over directions and for a mole of the formula as it's written. A relative one has the largest as 100, and is null where symmetry forbids the line. Brackets give the direction of the field that is absorbed. Only the main shares of the kinetic energy are given.", "The remaining notes are on the crystal's structure and ground state.", "In our tests on five chlorides and bromides, the gap in r²SCAN with a U was up to 1.5 eV too narrow. We have tested no fluoride, whose gap may be several eV too narrow.", "r²SCAN+U can choose the wrong magnetic order, or give one to a crystal that really has none."], "caution": "Some of these results are doubtful; see the notes after them.", "values": {"infrared_active_lines": 16, "strongest_line_cm-1": 387, "its_intensity_km_per_mol": 267, "total_intensity_km_per_mol": 915, "highest_polar_longitudinal_frequency_cm-1": 460, "lines": [{"frequency_cm-1": 67, "symmetry": "A2u (∥ c)", "relative_intensity": 1, "raman_active": false, "kinetic_energy": "Cs 92%"}, {"frequency_cm-1": 70, "symmetry": "A1g", "relative_intensity": null, "raman_active": true, "kinetic_energy": "Cs 100%"}, {"frequency_cm-1": 71, "symmetry": "Eu (⊥ c)", "relative_intensity": 0, "raman_active": false, "kinetic_energy": "Cs 86%"}, {"frequency_cm-1": 76, "symmetry": "Eg", "relative_intensity": null, "raman_active": true, "kinetic_energy": "Cs 97%"}, {"frequency_cm-1": 82, "symmetry": "A2u (∥ c)", "relative_intensity": 7, "raman_active": false, "kinetic_energy": "Cs 55%, Ni 25%, F 21%"}, {"frequency_cm-1": 107, "symmetry": "Eu (⊥ c)", "relative_intensity": 21, "raman_active": false, "kinetic_energy": "Cs 46%, Ni 29%, F 25%"}, {"frequency_cm-1": 116, "symmetry": "Eu (⊥ c)", "relative_intensity": 0, "raman_active": false, "kinetic_energy": "F 57%, Ni 30%"}, {"frequency_cm-1": 144, "symmetry": "A2g", "relative_intensity": null, "raman_active": false, "kinetic_energy": "F 100%"}, {"frequency_cm-1": 150, "symmetry": "A1u", "relative_intensity": null, "raman_active": false, "kinetic_energy": "F 100%"}, {"frequency_cm-1": 164, "symmetry": "Eg", "relative_intensity": null, "raman_active": true, "kinetic_energy": "F 57%, Ni 40%"}, {"frequency_cm-1": 184, "symmetry": "Eu (⊥ c)", "relative_intensity": 2, "raman_active": false, "kinetic_energy": "F 69%, Ni 30%"}, {"frequency_cm-1": 200, "symmetry": "A1u", "relative_intensity": null, "raman_active": false, "kinetic_energy": "F 100%"}, {"frequency_cm-1": 212, "symmetry": "A2u (∥ c)", "relative_intensity": 5, "raman_active": false, "kinetic_energy": "F 84%, Ni 15%"}, {"frequency_cm-1": 221, "symmetry": "Eu (⊥ c)", "relative_intensity": 12, "raman_active": false, "kinetic_energy": "F 81%, Ni 18%"}, {"frequency_cm-1": 223, "symmetry": "A1g", "relative_intensity": null, "raman_active": true, "kinetic_energy": "Ni 75%, F 25%"}, {"frequency_cm-1": 256, "symmetry": "Eg", "relative_intensity": null, "raman_active": true, "kinetic_energy": "F 75%, Ni 25%"}, {"frequency_cm-1": 262, "symmetry": "Eu (⊥ c)", "relative_intensity": 45, "raman_active": false, "kinetic_energy": "F 84%, Ni 15%"}, {"frequency_cm-1": 266, "symmetry": "Eg", "relative_intensity": null, "raman_active": true, "kinetic_energy": "F 81%, Ni 19%", "motion": "stretches Ni–F"}, {"frequency_cm-1": 266, "symmetry": "A2u (∥ c)", "relative_intensity": 17, "raman_active": false, "kinetic_energy": "Ni 60%, F 40%"}, {"frequency_cm-1": 276, "symmetry": "Eu (⊥ c)", "relative_intensity": 4, "raman_active": false, "kinetic_energy": "F 95%", "motion": "stretches Ni–F"}, {"frequency_cm-1": 328, "symmetry": "A2u (∥ c)", "relative_intensity": 94, "raman_active": false, "kinetic_energy": "F 65%, Ni 35%", "motion": "stretches Ni–F"}, {"frequency_cm-1": 345, "symmetry": "Eg", "relative_intensity": null, "raman_active": true, "kinetic_energy": "F 85%, Ni 15%", "motion": "stretches Ni–F"}, {"frequency_cm-1": 349, "symmetry": "Eu (⊥ c)", "relative_intensity": 30, "raman_active": false, "kinetic_energy": "F 88%", "motion": "stretches Ni–F"}, {"frequency_cm-1": 387, "symmetry": "Eu (⊥ c)", "relative_intensity": 100, "raman_active": false, "kinetic_energy": "F 69%, Ni 31%", "motion": "stretches Ni–F"}, {"frequency_cm-1": 397, "symmetry": "A1g", "relative_intensity": null, "raman_active": true, "kinetic_energy": "F 76%, Ni 24%", "motion": "stretches Ni–F"}, {"frequency_cm-1": 439, "symmetry": "A1g", "relative_intensity": null, "raman_active": true, "kinetic_energy": "F 99%", "motion": "stretches Ni–F"}, {"frequency_cm-1": 439, "symmetry": "A2u (∥ c)", "relative_intensity": 3, "raman_active": false, "kinetic_energy": "F 78%, Ni 21%", "motion": "stretches Ni–F"}, {"frequency_cm-1": 459, "symmetry": "A2u (∥ c)", "relative_intensity": 0, "raman_active": false, "kinetic_energy": "F 85%, Ni 15%", "motion": "stretches Ni–F"}]}, "structure": {"cell": {"a": 6.149, "c": 22.292}, "sites": [["Cs", "3a", 0, 0, 0], ["Cs", "6c", 0, 0, 0.2147], ["Ni", "3b", 0, 0, 0.5], ["Ni", "6c", 0, 0, 0.3793], ["F", "9e", 0.5, 0, 0], ["F", "18h", 0.1421, 0.8579, 0.5595]], "relaxed_in": "r²SCAN+U (U = 2.4 eV on Ni)", "starting_structure": "a calculated one from the Materials Project"}, "ground_state": {"method": "r²SCAN+U", "program": "dft", "energy_above_hull_meV_per_atom": 0, "magnetic_order": "antiferromagnetic"}, "notes_on_the_results": {"notes": ["The second strongest line, at 328 cm⁻¹, is 94% as strong as the strongest, so a small error could make them change places.", "The Born charges, as means over directions and each element's atoms, are 1.39 for Cs, 2.08 for Ni and −1.16 for F. A line's dipole needn't follow from the mean Born charges, since their principal values run from 1.70 to 2.45 for Ni and from −1.78 to −0.89 for F."]}, "run_times": {"this_property": ["r²SCAN+U finite-difference Γ-point phonons with their ground state (30 atoms, 25 k-points, spin-polarised): 5.9 min on 16 vCPUs (AMD EPYC).", "r²SCAN+U single point with Berry-phase polarisation, 13 runs (30 atoms, 4×4×4 k-mesh, spin-polarised): 21 s to 2.3 min each on 16 vCPUs, summing to 11 min.", "HSE06 single point (30 atoms, 16 k-points, spin-polarised): 84 s on 16 vCPUs (Intel Xeon).", "HSE06 DFPT permittivity and Born charges with their ground state (30 atoms, 16 k-points, further k-points of its own for the field's response, spin-polarised): 5.2 min on 32 vCPUs (AMD EPYC).", "Together these used 7.7 vCPU-hours."]}}